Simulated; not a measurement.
{"formula": "Au4Zn2Sn3", "space_group": "C2/m", "property": "Bader charges", "method": {"name": "r²SCAN, with Bader's analysis of the density", "program": "our DFT code", "known_error": "In our tests on over 100 crystals, our DFT code's and VASP's mean charges of an element differed by 0.01 e in the median, and by about 0.3 e at most, in perchlorates, where our DFT code's match a calculation with all the electrons."}, "notes": ["Sites are numbered by element in the order of the structure's list, and are given only where an element's atoms differ by 0.05 e or more.", "A Bader charge is not an oxidation state: in a salt it's usually smaller, and in an alloy it also counts how the atoms share the space.", "Our own script averages the atoms' charges, and gives any maximum of the density on a bond between two like atoms of a non-metal or metalloid to those atoms.", "Electrons between the atoms, as in an electride, count as an atom's unless the density has a maximum there.", "The values leave out spin–orbit coupling."], "values": {"mean_charges_e": {"Au": -0.67, "Zn": 0.44, "Sn": 0.6}, "charges_of_unlike_sites_e": {"Au1": -0.7, "Au2": -0.64, "Sn1": 0.56, "Sn2": 0.62}, "mean_basin_volumes_Å3": {"Au": 23.0, "Zn": 14.0, "Sn": 22.8}}, "structure": {"cell": {"a": 10.808, "b": 4.024, "c": 8.842, "beta": 101.68}, "sites": [["Au", "4i", 0.1175, 0, 0.6063], ["Au", "4i", 0.301, 0, 0.8964], ["Zn", "4i", 0.3616, 0, 0.1965], ["Sn", "2a", 0, 0, 0], ["Sn", "4i", 0.3841, 0, 0.618]], "relaxed_in": "r²SCAN", "starting_structure": "a calculated one from the Alexandria database"}, "ground_state": {"method": "r²SCAN", "program": "our DFT code", "energy_above_hull_meV_per_atom": 104, "magnetic_order": "none"}, "run_times": {"this_property": ["Our DFT code, r²SCAN single point with Bader charges (9 atoms, 480 k-points): 9 s on 16 vCPUs (AMD EPYC)."]}}